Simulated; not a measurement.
{"formula": "Rh3Ir", "space_group": "P4/mmm", "property": "band gap", "method": {"name": "HSE06, without phonons or spin–orbit coupling", "program": "dft", "known_error": "In our tests HSE06 closed several narrow gaps, of up to 0.3 eV, and an optical one of 0.75 eV. A zero can also be false where the real crystal has a lower symmetry."}, "structure": {"cell": {"a": 2.695, "c": 7.623}, "sites": [["Rh", "1a", 0, 0, 0], ["Rh", "2h", 0.5, 0.5, 0.2512], ["Ir", "1b", 0, 0, 0.5]], "relaxed_in": "r²SCAN", "starting_structure": "a calculated one from the Alexandria database"}, "values": {"band_gap_eV": 0.0, "band_gap_with_spin_orbit_eV": null}, "ground_state": {"method": "r²SCAN", "program": "dft", "energy_above_hull_meV_per_atom": 9, "band_gap_eV": 0.0, "band_gap_with_spin_orbit_eV": 0.0, "magnetic_order": "none"}, "notes_on_the_results": {"notes": ["HSE06 with spin–orbit coupling wasn't run, since so plain a metal would have no gap with it either.", "The remaining notes are on the crystal's structure and ground state.", "Another structure of this formula, one from the Materials Project in space group I4/mmm, lies 5 meV per atom below the crystal."]}, "run_times": {"this_property": ["HSE06 single point with band energies (4 atoms, 288 k-points, bands at 5 k-points): 18 s on 16 vCPUs (Intel Xeon)."]}}